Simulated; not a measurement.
{"formula": "Cu6Sn5", "space_group": "C2/c", "property": "relaxed structure and ground state", "method": {"name": "revPBE", "program": "dft", "in_general": "The crystal is relaxed with density functional theory in a plane-wave PAW code, using revPBE, a GGA functional, with spin. DFT starts from a learned potential's guess (PET-MAD or PET-OMat) where that lies near the starting structure, and from the starting structure too where the guess goes far. A few collinear magnetic orders are tried wherever a moment survives, and the relaxation keeps the starting symmetry unless such an order lowers it. All this is at 0 K, for perfectly ordered crystals, without zero-point energy, spin–orbit coupling, a Hubbard U or long-range dispersion forces."}, "values": {"volume_Å3_per_atom": 18.82, "density_g_per_cm3": 7.82, "formation_energy_eV_per_atom": 0.0, "band_gap_eV": 0.0, "magnetic_order": "none"}, "structure": {"cell": {"a": 11.21, "b": 7.45, "c": 10.032, "beta": 98.72}, "sites": [["Cu", "4a", 0, 0, 0], ["Cu", "4e", 0, 0.1608, 0.25], ["Cu", "8f", 0.1017, 0.4723, 0.2041], ["Cu", "8f", 0.1933, 0.005, 0.8903], ["Sn", "4e", 0, 0.7995, 0.25], ["Sn", "8f", 0.1082, 0.3368, 0.4717], ["Sn", "8f", 0.2134, 0.1551, 0.1425]], "relaxed_in": "revPBE", "starting_structure": "a measured one from the Crystallography Open Database", "before_relaxation": {"space_group": "C2/c", "cell": {"a": 11.036, "b": 7.288, "c": 9.841, "beta": 98.81}, "sites": [["Cu", "4a", 0, 0, 0], ["Cu", "4e", 0, 0.1667, 0.25], ["Cu", "8f", 0.1, 0.4862, 0.2], ["Cu", "8f", 0.1959, 0.0069, 0.8917], ["Sn", "4e", 0, 0.8057, 0.25], ["Sn", "8f", 0.1083, 0.3472, 0.4666], ["Sn", "8f", 0.2116, 0.1667, 0.1442]]}}, "measured": ["Measured at an unlisted temperature: a = 11.036 Å, b = 7.288 Å, c = 9.841 Å and β = 98.81° (Larsson et al., Acta Crystallographica B, 1994; COD 2101211). The relaxed volume is 5.9% larger. In the measured cell, the relaxed fractional coordinates put every atom within 0.11 Å of its measured place."], "notes_on_the_results": {"notes": ["Relaxed Cu₆Sn₅: space group C2/c, 22 atoms in the primitive cell, 18.82 Å³ per atom, 7.82 g/cm³", "Neighbours: Cu1 has 4 Cu (2 at 2.58 and 2 at 2.78 Å) and 6 Sn (2 at 2.82, 2 at 2.84 and 2 at 2.92 Å). Cu2 has 6 Cu (2 at 2.66, 2 at 2.70 and 2 at 2.78 Å) and 5 Sn (1 at 2.69, 2 at 2.71 and 2 at 2.77 Å). Cu3 and Cu4 have 3 Cu at 2.58 to 2.70 Å and 6 Sn at 2.74 to 2.90 Å. Sn1 has 7 Cu at 2.69 to 2.92 Å and 4 Sn (2 at 3.36 and 2 at 3.40 Å). Sn2 has 7 Cu at 2.71 to 2.90 Å and 3 Sn (1 at 3.36, 1 at 3.40 and 1 at 3.41 Å). Sn3 has 7 Cu at 2.74 to 2.84 Å and 3 Sn (2 at 3.40 and 1 at 3.41 Å).", "Formation energy: 0.000 eV per atom, from fcc Cu (space group Fm-3m) and grey Sn (space group Fd-3m).", "Magnetism: no moments. No lower state came from starting with parallel spins.", "Band gap (revPBE): none, so it is a metal. The density of states at the Fermi level, averaged over about 0.1 eV, is 0.35 per eV per atom."]}, "run_times": {"this_calculation": ["The learned potential PET-MAD, first guess at the structure, which DFT may not use (22 atoms): 21 s on 4 vCPUs (Intel Xeon).", "revPBE single point, 2 runs (22 atoms): 59 s (96 k-points, light settings) and 61 s (30 k-points, spin-polarised) on 4 vCPUs (Intel Xeon).", "revPBE single point, 3 runs (22 atoms): from 10 s (96 k-points, spin-polarised, light settings) to 20 s (240 k-points) on 16 vCPUs (AMD EPYC), summing to 48 s.", "revPBE relaxation, 2 runs (22 atoms): 29 s (240 k-points, 4 steps) and 43 s (100 k-points, 5 steps) on 16 vCPUs.", "revPBE single point with band energies (22 atoms, 120 k-points, bands at 179 k-points): 32 s on 16 vCPUs (AMD EPYC).", "Together these used 50 vCPU-minutes."]}}